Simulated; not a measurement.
{"series": "A free film of non-polar orthorhombic (Pbcn) ZrO2 with (100) faces, 6 layers of cations thick, at its crystal's own lattice, with both faces ended alike", "what_changes": "the ending", "about": "These values are gathered from the members' own records, and the series may have further members that aren't given here. A pair of members is compared in the methods that have both. The methods disagree on it if two put it in opposite orders, each by more than any stated margin, and it's otherwise too close to tell if one is within that margin. Signs are counted likewise. A percentage is null where the mean size is within the margin. Agreement between methods doesn't show that they're right.", "quantities": [{"quantity": "the film's gap, in eV", "methods_and_checks": [{"for": ["bare"], "about": "Single points, in VASP unless another code is named, on r²SCAN+rVV10 structures that the learned potential PET-MAD searched, at 0 K with static nuclei. One-shot HSE06 is HSE06's energy and levels on r²SCAN+rVV10's orbitals, without self-consistency. The crystals' ionisation energies in HSE06, one-shot or self-consistent, against 9 from photoemission on oxides and GaN: 7% off on average (our mark is 10%), and 3 are too large in size; the changes between them are 71% off (mark 50%), and 24 of 27 go the right way. This missed our marks. A search with twice the effort, from another seed, found a lower form, by over 0.02 J/m², in 0 of 40 bare films that keep their phase. The largest gain was 0.00 J/m², or 0% of their mean surface energy. The records give the forms so found, but a film with no such start may have missed as much. One-shot gaps are wider than self-consistent ones by 10% in TiO2, 32% in CeO2, and within 5% of them in our other compounds that had both."}, {"for": ["1 × (H2O taken up) on each face", "2 × (H2O taken up) on each face", "1 × (HF taken up) on each face", "1 × (O replaced by NH) on each face"], "about": "Single points, in VASP unless another code is named, on r²SCAN+rVV10 structures that the learned potential PET-MAD searched, at 0 K with static nuclei. One-shot HSE06 is HSE06's energy and levels on r²SCAN+rVV10's orbitals, without self-consistency. The crystals' ionisation energies in HSE06, one-shot or self-consistent, against 9 from photoemission on oxides and GaN: 7% off on average (our mark is 10%), and 3 are too large in size; the changes between them are 71% off (mark 50%), and 24 of 27 go the right way. This missed our marks. A search with twice the effort, from another seed, found a lower form, by over 0.02 J/m², in 3 of 34 films with an ending or moved ions that keep their phase. The largest gain was 0.09 J/m², or 8% of their mean surface energy. The records give the forms so found, but a film with no such start may have missed as much. With hydrogen on the faces, the levels depend on which of several nearly tied arrangements is lowest. In 33 of our first 94 watered films with several forms, those within 0.1 eV of each other differed by over 0.5 eV in the vacuum's step, and by up to 1.9 eV, or 30% of an ionisation energy. One-shot gaps are wider than self-consistent ones by 10% in TiO2, 32% in CeO2, and within 5% of them in our other compounds that had both."}, {"for": ["1 × (O replaced by 2 F) on each face"], "about": "Single points, in VASP unless another code is named, on r²SCAN+rVV10 structures that the learned potential PET-MAD searched, at 0 K with static nuclei. One-shot HSE06 is HSE06's energy and levels on r²SCAN+rVV10's orbitals, without self-consistency. The crystals' ionisation energies in HSE06, one-shot or self-consistent, against 9 from photoemission on oxides and GaN: 7% off on average (our mark is 10%), and 3 are too large in size; the changes between them are 71% off (mark 50%), and 24 of 27 go the right way. This missed our marks. A search with twice the effort, from another seed, found a lower form, by over 0.02 J/m², in 3 of 34 films with an ending or moved ions that keep their phase. The largest gain was 0.09 J/m², or 8% of their mean surface energy. The records give the forms so found, but a film with no such start may have missed as much. One-shot gaps are wider than self-consistent ones by 10% in TiO2, 32% in CeO2, and within 5% of them in our other compounds that had both."}], "members": [{"member": "bare", "note": "A film that we count as having left this phase is 0.59 J/m² lower in r²SCAN+rVV10. ZrO2's free Pbcn crystal isn't quite a minimum in r²SCAN+rVV10. Any faces with which it leaves its phase are passed over, so its faces needn't be those that it has at other thicknesses.", "r²SCAN+rVV10": 3.76, "one-shot HSE06": 4.95, "HSE06": 4.8}, {"member": "1 × (H2O taken up) on each face", "note": "ZrO2's free Pbcn crystal isn't quite a minimum in r²SCAN+rVV10. It was cut through a plane of cations, which left at least one face grooved or stepped, with its outer plane only partly filled. Its layers here are equal groups of cations in order of their heights as cut, and one may span two planes. It lies on another cut of the crystal than the one that breaks the fewest bonds, on which it ended higher or left its phase. Like films may lie on either cut, and a difference between them can be mainly due to that. The bare film that its change counts from lies on another cut of the crystal, so that change includes rearranging the film from one cut to the other. The bare film that its change counts from is only metastable, 0.59 J/m² over one that has left the phase, in r²SCAN+rVV10.", "r²SCAN+rVV10": 4.74, "one-shot HSE06": 5.98, "HSE06": 5.89}, {"member": "2 × (H2O taken up) on each face", "note": "ZrO2's free Pbcn crystal isn't quite a minimum in r²SCAN+rVV10. The bare film that its change counts from is only metastable, 0.59 J/m² over one that has left the phase, in r²SCAN+rVV10.", "r²SCAN+rVV10": 4.85, "one-shot HSE06": 6.15, "HSE06": 6.03}, {"member": "1 × (HF taken up) on each face", "note": "ZrO2's free Pbcn crystal isn't quite a minimum in r²SCAN+rVV10. It was cut through a plane of cations, which left at least one face grooved or stepped, with its outer plane only partly filled. Its layers here are equal groups of cations in order of their heights as cut, and one may span two planes. It lies on another cut of the crystal than the one that breaks the fewest bonds, on which it ended higher or left its phase. Like films may lie on either cut, and a difference between them can be mainly due to that. The bare film that its change counts from lies on another cut of the crystal, so that change includes rearranging the film from one cut to the other. The bare film that its change counts from is only metastable, 0.59 J/m² over one that has left the phase, in r²SCAN+rVV10.", "r²SCAN+rVV10": 4.73, "one-shot HSE06": 5.96, "HSE06": 5.87}, {"member": "1 × (O replaced by 2 F) on each face", "note": "ZrO2's free Pbcn crystal isn't quite a minimum in r²SCAN+rVV10. It was cut through a plane of cations, which left at least one face grooved or stepped, with its outer plane only partly filled. Its layers here are equal groups of cations in order of their heights as cut, and one may span two planes. It lies on another cut of the crystal than the one that breaks the fewest bonds, on which it ended higher or left its phase. Like films may lie on either cut, and a difference between them can be mainly due to that. The bare film that its change counts from lies on another cut of the crystal, so that change includes rearranging the film from one cut to the other. The bare film that its change counts from is only metastable, 0.59 J/m² over one that has left the phase, in r²SCAN+rVV10.", "r²SCAN+rVV10": 4.67, "one-shot HSE06": 5.91, "HSE06": 5.81}, {"member": "1 × (O replaced by NH) on each face", "note": "A film that we count as having left this phase is 0.42 J/m² lower in r²SCAN+rVV10. ZrO2's free Pbcn crystal isn't quite a minimum in r²SCAN+rVV10. Any faces with which it leaves its phase are passed over, so its faces needn't be those that it has at other thicknesses. The bare film that its change counts from is only metastable, 0.59 J/m² over one that has left the phase, in r²SCAN+rVV10.", "r²SCAN+rVV10": 3.6, "one-shot HSE06": 4.61, "HSE06": 4.55}], "agreement": {"margin": 0.05, "all methods": {"on_each_member's_sign": {"agree": 6, "disagree": 0}, "on_each_pair's_order": {"agree": 13, "disagree": 0, "too_close_to_tell": 2}}, "one-shot HSE06 against r²SCAN+rVV10": {"on_each_member's_sign": {"agree": 6, "disagree": 0}, "on_each_pair's_order": {"agree": 13, "disagree": 0, "too_close_to_tell": 2}, "mean_difference": 1.2, "mean_absolute_difference_as_percent_of_the_mean_size": 27.4, "mean_absolute_difference_in_changes_between_members_as_percent_of_their_mean_size": 17.4}, "HSE06 against r²SCAN+rVV10": {"on_each_member's_sign": {"agree": 6, "disagree": 0}, "on_each_pair's_order": {"agree": 14, "disagree": 0, "too_close_to_tell": 1}, "mean_difference": 1.1, "mean_absolute_difference_as_percent_of_the_mean_size": 25.0, "mean_absolute_difference_in_changes_between_members_as_percent_of_their_mean_size": 16.0}}}, {"quantity": "the crystal's ionisation energy through the film's faces, as their mean, in eV", "methods_and_checks": [{"for": ["bare"], "about": "Single points, in VASP unless another code is named, on r²SCAN+rVV10 structures that the learned potential PET-MAD searched, at 0 K with static nuclei. One-shot HSE06 is HSE06's energy and levels on r²SCAN+rVV10's orbitals, without self-consistency. The crystals' ionisation energies in HSE06, one-shot or self-consistent, against 9 from photoemission on oxides and GaN: 7% off on average (our mark is 10%), and 3 are too large in size; the changes between them are 71% off (mark 50%), and 24 of 27 go the right way. This missed our marks. A search with twice the effort, from another seed, found a lower form, by over 0.02 J/m², in 0 of 40 bare films that keep their phase. The largest gain was 0.00 J/m², or 0% of their mean surface energy. The records give the forms so found, but a film with no such start may have missed as much. One-shot gaps are wider than self-consistent ones by 10% in TiO2, 32% in CeO2, and within 5% of them in our other compounds that had both."}, {"for": ["1 × (H2O taken up) on each face", "2 × (H2O taken up) on each face", "1 × (HF taken up) on each face", "1 × (O replaced by NH) on each face"], "about": "Single points, in VASP unless another code is named, on r²SCAN+rVV10 structures that the learned potential PET-MAD searched, at 0 K with static nuclei. One-shot HSE06 is HSE06's energy and levels on r²SCAN+rVV10's orbitals, without self-consistency. The crystals' ionisation energies in HSE06, one-shot or self-consistent, against 9 from photoemission on oxides and GaN: 7% off on average (our mark is 10%), and 3 are too large in size; the changes between them are 71% off (mark 50%), and 24 of 27 go the right way. This missed our marks. A search with twice the effort, from another seed, found a lower form, by over 0.02 J/m², in 3 of 34 films with an ending or moved ions that keep their phase. The largest gain was 0.09 J/m², or 8% of their mean surface energy. The records give the forms so found, but a film with no such start may have missed as much. With hydrogen on the faces, the levels depend on which of several nearly tied arrangements is lowest. In 33 of our first 94 watered films with several forms, those within 0.1 eV of each other differed by over 0.5 eV in the vacuum's step, and by up to 1.9 eV, or 30% of an ionisation energy. One-shot gaps are wider than self-consistent ones by 10% in TiO2, 32% in CeO2, and within 5% of them in our other compounds that had both."}, {"for": ["1 × (O replaced by 2 F) on each face"], "about": "Single points, in VASP unless another code is named, on r²SCAN+rVV10 structures that the learned potential PET-MAD searched, at 0 K with static nuclei. One-shot HSE06 is HSE06's energy and levels on r²SCAN+rVV10's orbitals, without self-consistency. The crystals' ionisation energies in HSE06, one-shot or self-consistent, against 9 from photoemission on oxides and GaN: 7% off on average (our mark is 10%), and 3 are too large in size; the changes between them are 71% off (mark 50%), and 24 of 27 go the right way. This missed our marks. A search with twice the effort, from another seed, found a lower form, by over 0.02 J/m², in 3 of 34 films with an ending or moved ions that keep their phase. The largest gain was 0.09 J/m², or 8% of their mean surface energy. The records give the forms so found, but a film with no such start may have missed as much. One-shot gaps are wider than self-consistent ones by 10% in TiO2, 32% in CeO2, and within 5% of them in our other compounds that had both."}], "members": [{"member": "bare", "note": "A film that we count as having left this phase is 0.59 J/m² lower in r²SCAN+rVV10. ZrO2's free Pbcn crystal isn't quite a minimum in r²SCAN+rVV10. Any faces with which it leaves its phase are passed over, so its faces needn't be those that it has at other thicknesses.", "r²SCAN+rVV10": 7.89, "one-shot HSE06": 8.65, "HSE06": 8.65}, {"member": "1 × (H2O taken up) on each face", "note": "ZrO2's free Pbcn crystal isn't quite a minimum in r²SCAN+rVV10. It was cut through a plane of cations, which left at least one face grooved or stepped, with its outer plane only partly filled. Its layers here are equal groups of cations in order of their heights as cut, and one may span two planes. It lies on another cut of the crystal than the one that breaks the fewest bonds, on which it ended higher or left its phase. Like films may lie on either cut, and a difference between them can be mainly due to that. The bare film that its change counts from lies on another cut of the crystal, so that change includes rearranging the film from one cut to the other. The bare film that its change counts from is only metastable, 0.59 J/m² over one that has left the phase, in r²SCAN+rVV10.", "r²SCAN+rVV10": 6.39, "one-shot HSE06": 7.14, "HSE06": 7.15}, {"member": "2 × (H2O taken up) on each face", "note": "ZrO2's free Pbcn crystal isn't quite a minimum in r²SCAN+rVV10. The bare film that its change counts from is only metastable, 0.59 J/m² over one that has left the phase, in r²SCAN+rVV10.", "r²SCAN+rVV10": 6.23, "one-shot HSE06": 6.99, "HSE06": 6.95}, {"member": "1 × (HF taken up) on each face", "note": "ZrO2's free Pbcn crystal isn't quite a minimum in r²SCAN+rVV10. It was cut through a plane of cations, which left at least one face grooved or stepped, with its outer plane only partly filled. Its layers here are equal groups of cations in order of their heights as cut, and one may span two planes. It lies on another cut of the crystal than the one that breaks the fewest bonds, on which it ended higher or left its phase. Like films may lie on either cut, and a difference between them can be mainly due to that. The bare film that its change counts from lies on another cut of the crystal, so that change includes rearranging the film from one cut to the other. The bare film that its change counts from is only metastable, 0.59 J/m² over one that has left the phase, in r²SCAN+rVV10.", "r²SCAN+rVV10": 8.33, "one-shot HSE06": 9.09, "HSE06": 9.13}, {"member": "1 × (O replaced by 2 F) on each face", "note": "ZrO2's free Pbcn crystal isn't quite a minimum in r²SCAN+rVV10. It was cut through a plane of cations, which left at least one face grooved or stepped, with its outer plane only partly filled. Its layers here are equal groups of cations in order of their heights as cut, and one may span two planes. It lies on another cut of the crystal than the one that breaks the fewest bonds, on which it ended higher or left its phase. Like films may lie on either cut, and a difference between them can be mainly due to that. The bare film that its change counts from lies on another cut of the crystal, so that change includes rearranging the film from one cut to the other. The bare film that its change counts from is only metastable, 0.59 J/m² over one that has left the phase, in r²SCAN+rVV10.", "r²SCAN+rVV10": 8.68, "one-shot HSE06": 9.44, "HSE06": 9.51}, {"member": "1 × (O replaced by NH) on each face", "note": "A film that we count as having left this phase is 0.42 J/m² lower in r²SCAN+rVV10. ZrO2's free Pbcn crystal isn't quite a minimum in r²SCAN+rVV10. Any faces with which it leaves its phase are passed over, so its faces needn't be those that it has at other thicknesses. The bare film that its change counts from is only metastable, 0.59 J/m² over one that has left the phase, in r²SCAN+rVV10.", "r²SCAN+rVV10": 6.71, "one-shot HSE06": 7.47, "HSE06": 7.47}], "agreement": {"margin": 0.05, "all methods": {"on_each_member's_sign": {"agree": 6, "disagree": 0}, "on_each_pair's_order": {"agree": 15, "disagree": 0}}, "one-shot HSE06 against r²SCAN+rVV10": {"on_each_member's_sign": {"agree": 6, "disagree": 0}, "on_each_pair's_order": {"agree": 15, "disagree": 0}, "mean_difference": 0.758, "mean_absolute_difference_as_percent_of_the_mean_size": 10.3, "mean_absolute_difference_in_changes_between_members_as_percent_of_their_mean_size": 0.3}, "HSE06 against r²SCAN+rVV10": {"on_each_member's_sign": {"agree": 6, "disagree": 0}, "on_each_pair's_order": {"agree": 15, "disagree": 0}, "mean_difference": 0.772, "mean_absolute_difference_as_percent_of_the_mean_size": 10.5, "mean_absolute_difference_in_changes_between_members_as_percent_of_their_mean_size": 3.5}}}, {"quantity": "the mean surface stress, in N/m", "methods_and_checks": [{"for": ["bare"], "about": "Single points, in VASP unless another code is named, on r²SCAN+rVV10 structures that the learned potential PET-MAD searched, at 0 K with static nuclei. One-shot HSE06 is HSE06's energy and levels on r²SCAN+rVV10's orbitals, without self-consistency. It hasn't been checked against measurements. A search with twice the effort, from another seed, found a lower form, by over 0.02 J/m², in 0 of 40 bare films that keep their phase. The largest gain was 0.00 J/m², or 0% of their mean surface energy. The records give the forms so found, but a film with no such start may have missed as much."}, {"for": ["1 × (H2O taken up) on each face", "2 × (H2O taken up) on each face", "1 × (HF taken up) on each face", "1 × (O replaced by 2 F) on each face", "1 × (O replaced by NH) on each face"], "about": "Single points, in VASP unless another code is named, on r²SCAN+rVV10 structures that the learned potential PET-MAD searched, at 0 K with static nuclei. One-shot HSE06 is HSE06's energy and levels on r²SCAN+rVV10's orbitals, without self-consistency. It hasn't been checked against measurements. A search with twice the effort, from another seed, found a lower form, by over 0.02 J/m², in 3 of 34 films with an ending or moved ions that keep their phase. The largest gain was 0.09 J/m², or 8% of their mean surface energy. The records give the forms so found, but a film with no such start may have missed as much."}], "members": [{"member": "bare", "note": "A film that we count as having left this phase is 0.59 J/m² lower in r²SCAN+rVV10. ZrO2's free Pbcn crystal isn't quite a minimum in r²SCAN+rVV10. Any faces with which it leaves its phase are passed over, so its faces needn't be those that it has at other thicknesses.", "r²SCAN+rVV10": 5.61}, {"member": "1 × (H2O taken up) on each face", "note": "ZrO2's free Pbcn crystal isn't quite a minimum in r²SCAN+rVV10. It was cut through a plane of cations, which left at least one face grooved or stepped, with its outer plane only partly filled. Its layers here are equal groups of cations in order of their heights as cut, and one may span two planes. It lies on another cut of the crystal than the one that breaks the fewest bonds, on which it ended higher or left its phase. Like films may lie on either cut, and a difference between them can be mainly due to that. The bare film that its change counts from lies on another cut of the crystal, so that change includes rearranging the film from one cut to the other. The bare film that its change counts from is only metastable, 0.59 J/m² over one that has left the phase, in r²SCAN+rVV10.", "r²SCAN+rVV10": 0.27}, {"member": "2 × (H2O taken up) on each face", "note": "ZrO2's free Pbcn crystal isn't quite a minimum in r²SCAN+rVV10. The bare film that its change counts from is only metastable, 0.59 J/m² over one that has left the phase, in r²SCAN+rVV10.", "r²SCAN+rVV10": 4.37}, {"member": "1 × (HF taken up) on each face", "note": "ZrO2's free Pbcn crystal isn't quite a minimum in r²SCAN+rVV10. It was cut through a plane of cations, which left at least one face grooved or stepped, with its outer plane only partly filled. Its layers here are equal groups of cations in order of their heights as cut, and one may span two planes. It lies on another cut of the crystal than the one that breaks the fewest bonds, on which it ended higher or left its phase. Like films may lie on either cut, and a difference between them can be mainly due to that. The bare film that its change counts from lies on another cut of the crystal, so that change includes rearranging the film from one cut to the other. The bare film that its change counts from is only metastable, 0.59 J/m² over one that has left the phase, in r²SCAN+rVV10.", "r²SCAN+rVV10": 0.37}, {"member": "1 × (O replaced by 2 F) on each face", "note": "ZrO2's free Pbcn crystal isn't quite a minimum in r²SCAN+rVV10. It was cut through a plane of cations, which left at least one face grooved or stepped, with its outer plane only partly filled. Its layers here are equal groups of cations in order of their heights as cut, and one may span two planes. It lies on another cut of the crystal than the one that breaks the fewest bonds, on which it ended higher or left its phase. Like films may lie on either cut, and a difference between them can be mainly due to that. The bare film that its change counts from lies on another cut of the crystal, so that change includes rearranging the film from one cut to the other. The bare film that its change counts from is only metastable, 0.59 J/m² over one that has left the phase, in r²SCAN+rVV10.", "r²SCAN+rVV10": 1.33}, {"member": "1 × (O replaced by NH) on each face", "note": "A film that we count as having left this phase is 0.42 J/m² lower in r²SCAN+rVV10. ZrO2's free Pbcn crystal isn't quite a minimum in r²SCAN+rVV10. Any faces with which it leaves its phase are passed over, so its faces needn't be those that it has at other thicknesses. The bare film that its change counts from is only metastable, 0.59 J/m² over one that has left the phase, in r²SCAN+rVV10.", "r²SCAN+rVV10": 4.19}]}, {"quantity": "the mean surface energy of its two faces, against free H2O at 0 K, in J/m²", "methods_and_checks": ["Single points, in VASP unless another code is named, on r²SCAN+rVV10 structures that the learned potential PET-MAD searched, at 0 K with static nuclei. One-shot HSE06 is HSE06's energy and levels on r²SCAN+rVV10's orbitals, without self-consistency. r²SCAN+rVV10's adsorption energies of water, with no vibrations, against 10 heats measured on oxides' powders: 39% off on average (our mark is 25%), and 10 are too large in size; the changes between them are 59% off (mark 50%), and 26 of 33 go the right way. This missed our marks. r²SCAN+rVV10's adsorption energies of water and ammonia, with no vibrations, against 6 from thermal desorption off single faces of TiO2 and MgO: 24% off on average (our mark is 25%), and 5 are too large in size; the changes between them are 40% off (mark 50%), and 6 of 6 go the right way. This met our marks. r²SCAN+rVV10's surface energies with water, against 7 measured on powders: 62% off on average (our mark is 25%), and 0 are too large in size; the changes between them are 92% off (mark 50%), and 13 of 17 go the right way. This missed our marks. A search with twice the effort, from another seed, found a lower form, by over 0.02 J/m², in 3 of 34 films with an ending or moved ions that keep their phase. The largest gain was 0.09 J/m², or 8% of their mean surface energy. The records give the forms so found, but a film with no such start may have missed as much."], "members": [{"member": "1 × (H2O taken up) on each face", "note": "ZrO2's free Pbcn crystal isn't quite a minimum in r²SCAN+rVV10. It was cut through a plane of cations, which left at least one face grooved or stepped, with its outer plane only partly filled. Its layers here are equal groups of cations in order of their heights as cut, and one may span two planes. It lies on another cut of the crystal than the one that breaks the fewest bonds, on which it ended higher or left its phase. Like films may lie on either cut, and a difference between them can be mainly due to that. The bare film that its change counts from lies on another cut of the crystal, so that change includes rearranging the film from one cut to the other. The bare film that its change counts from is only metastable, 0.59 J/m² over one that has left the phase, in r²SCAN+rVV10.", "r²SCAN+rVV10": 0.895, "r²SCAN": 0.731, "PBEsol": 0.623, "LDA": 0.672, "one-shot HSE06": 0.656, "HSE06": 0.651}, {"member": "2 × (H2O taken up) on each face", "note": "ZrO2's free Pbcn crystal isn't quite a minimum in r²SCAN+rVV10. The bare film that its change counts from is only metastable, 0.59 J/m² over one that has left the phase, in r²SCAN+rVV10.", "r²SCAN+rVV10": -0.141, "r²SCAN": -0.161, "PBEsol": -0.161, "LDA": -0.414, "one-shot HSE06": 0.028, "HSE06": 0.02}], "agreement": {"margin": 0.02, "all methods": {"on_each_member's_sign": {"agree": 1, "disagree": 1}, "on_each_pair's_order": {"agree": 1, "disagree": 0}}, "r²SCAN against r²SCAN+rVV10": {"on_each_member's_sign": {"agree": 2, "disagree": 0}, "on_each_pair's_order": {"agree": 1, "disagree": 0}, "mean_difference": -0.092, "mean_absolute_difference_as_percent_of_the_mean_size": 17.8, "mean_absolute_difference_in_changes_between_members_as_percent_of_their_mean_size": 13.9}, "PBEsol against r²SCAN+rVV10": {"on_each_member's_sign": {"agree": 2, "disagree": 0}, "on_each_pair's_order": {"agree": 1, "disagree": 0}, "mean_difference": -0.146, "mean_absolute_difference_as_percent_of_the_mean_size": 28.2, "mean_absolute_difference_in_changes_between_members_as_percent_of_their_mean_size": 24.3}, "LDA against r²SCAN+rVV10": {"on_each_member's_sign": {"agree": 2, "disagree": 0}, "on_each_pair's_order": {"agree": 1, "disagree": 0}, "mean_difference": -0.248, "mean_absolute_difference_as_percent_of_the_mean_size": 47.9, "mean_absolute_difference_in_changes_between_members_as_percent_of_their_mean_size": 4.8}, "one-shot HSE06 against r²SCAN+rVV10": {"on_each_member's_sign": {"agree": 1, "disagree": 1}, "on_each_pair's_order": {"agree": 1, "disagree": 0}, "mean_difference": -0.035, "mean_absolute_difference_as_percent_of_the_mean_size": 39.4, "mean_absolute_difference_in_changes_between_members_as_percent_of_their_mean_size": 39.4}, "HSE06 against r²SCAN+rVV10": {"on_each_member's_sign": {"agree": 1, "disagree": 0, "too_close_to_tell": 1}, "on_each_pair's_order": {"agree": 1, "disagree": 0}, "mean_difference": -0.0415, "mean_absolute_difference_as_percent_of_the_mean_size": 39.1, "mean_absolute_difference_in_changes_between_members_as_percent_of_their_mean_size": 39.1}}}, {"quantity": "the film's energy over the compound's usual crystal, against free H2O at 0 K, in meV per cation", "methods_and_checks": ["Single points, in VASP unless another code is named, on r²SCAN+rVV10 structures that the learned potential PET-MAD searched, at 0 K with static nuclei. One-shot HSE06 is HSE06's energy and levels on r²SCAN+rVV10's orbitals, without self-consistency. r²SCAN+rVV10's adsorption energies of water, with no vibrations, against 10 heats measured on oxides' powders: 39% off on average (our mark is 25%), and 10 are too large in size; the changes between them are 59% off (mark 50%), and 26 of 33 go the right way. This missed our marks. r²SCAN+rVV10's adsorption energies of water and ammonia, with no vibrations, against 6 from thermal desorption off single faces of TiO2 and MgO: 24% off on average (our mark is 25%), and 5 are too large in size; the changes between them are 40% off (mark 50%), and 6 of 6 go the right way. This met our marks. r²SCAN+rVV10's surface energies with water, against 7 measured on powders: 62% off on average (our mark is 25%), and 0 are too large in size; the changes between them are 92% off (mark 50%), and 13 of 17 go the right way. This missed our marks. A search with twice the effort, from another seed, found a lower form, by over 0.02 J/m², in 3 of 34 films with an ending or moved ions that keep their phase. The largest gain was 0.09 J/m², or 8% of their mean surface energy. The records give the forms so found, but a film with no such start may have missed as much."], "members": [{"member": "1 × (H2O taken up) on each face", "note": "ZrO2's free Pbcn crystal isn't quite a minimum in r²SCAN+rVV10. It was cut through a plane of cations, which left at least one face grooved or stepped, with its outer plane only partly filled. Its layers here are equal groups of cations in order of their heights as cut, and one may span two planes. It lies on another cut of the crystal than the one that breaks the fewest bonds, on which it ended higher or left its phase. Like films may lie on either cut, and a difference between them can be mainly due to that. The bare film that its change counts from lies on another cut of the crystal, so that change includes rearranging the film from one cut to the other. The bare film that its change counts from is only metastable, 0.59 J/m² over one that has left the phase, in r²SCAN+rVV10.", "r²SCAN+rVV10": 413.4, "r²SCAN": 347.3, "PBEsol": 348.2, "LDA": 401.5, "one-shot HSE06": 307.2, "HSE06": 309.1}, {"member": "2 × (H2O taken up) on each face", "note": "ZrO2's free Pbcn crystal isn't quite a minimum in r²SCAN+rVV10. The bare film that its change counts from is only metastable, 0.59 J/m² over one that has left the phase, in r²SCAN+rVV10.", "r²SCAN+rVV10": 99.9, "r²SCAN": 77.1, "PBEsol": 110.7, "LDA": 72.8, "one-shot HSE06": 117.1, "HSE06": 118.1}], "agreement": {"margin": 3.0, "all methods": {"on_each_member's_sign": {"agree": 2, "disagree": 0}, "on_each_pair's_order": {"agree": 1, "disagree": 0}}, "r²SCAN against r²SCAN+rVV10": {"on_each_member's_sign": {"agree": 2, "disagree": 0}, "on_each_pair's_order": {"agree": 1, "disagree": 0}, "mean_difference": -44.4, "mean_absolute_difference_as_percent_of_the_mean_size": 17.3, "mean_absolute_difference_in_changes_between_members_as_percent_of_their_mean_size": 13.8}, "PBEsol against r²SCAN+rVV10": {"on_each_member's_sign": {"agree": 2, "disagree": 0}, "on_each_pair's_order": {"agree": 1, "disagree": 0}, "mean_difference": -27.2, "mean_absolute_difference_as_percent_of_the_mean_size": 14.8, "mean_absolute_difference_in_changes_between_members_as_percent_of_their_mean_size": 24.2}, "LDA against r²SCAN+rVV10": {"on_each_member's_sign": {"agree": 2, "disagree": 0}, "on_each_pair's_order": {"agree": 1, "disagree": 0}, "mean_difference": -19.5, "mean_absolute_difference_as_percent_of_the_mean_size": 7.6, "mean_absolute_difference_in_changes_between_members_as_percent_of_their_mean_size": 4.8}, "one-shot HSE06 against r²SCAN+rVV10": {"on_each_member's_sign": {"agree": 2, "disagree": 0}, "on_each_pair's_order": {"agree": 1, "disagree": 0}, "mean_difference": -44.5, "mean_absolute_difference_as_percent_of_the_mean_size": 24.0, "mean_absolute_difference_in_changes_between_members_as_percent_of_their_mean_size": 39.4}, "HSE06 against r²SCAN+rVV10": {"on_each_member's_sign": {"agree": 2, "disagree": 0}, "on_each_pair's_order": {"agree": 1, "disagree": 0}, "mean_difference": -43.0, "mean_absolute_difference_as_percent_of_the_mean_size": 23.9, "mean_absolute_difference_in_changes_between_members_as_percent_of_their_mean_size": 39.1}}}, {"quantity": "the energy of the change from the bare film, against free H2O at 0 K, in eV for each (H2O taken up)", "methods_and_checks": ["Single points, in VASP unless another code is named, on r²SCAN+rVV10 structures that the learned potential PET-MAD searched, at 0 K with static nuclei. One-shot HSE06 is HSE06's energy and levels on r²SCAN+rVV10's orbitals, without self-consistency. r²SCAN+rVV10's adsorption energies of water, with no vibrations, against 10 heats measured on oxides' powders: 39% off on average (our mark is 25%), and 10 are too large in size; the changes between them are 59% off (mark 50%), and 26 of 33 go the right way. This missed our marks. r²SCAN+rVV10's adsorption energies of water and ammonia, with no vibrations, against 6 from thermal desorption off single faces of TiO2 and MgO: 24% off on average (our mark is 25%), and 5 are too large in size; the changes between them are 40% off (mark 50%), and 6 of 6 go the right way. This met our marks. r²SCAN+rVV10's surface energies with water, against 7 measured on powders: 62% off on average (our mark is 25%), and 0 are too large in size; the changes between them are 92% off (mark 50%), and 13 of 17 go the right way. This missed our marks. A search with twice the effort, from another seed, found a lower form, by over 0.02 J/m², in 3 of 34 films with an ending or moved ions that keep their phase. The largest gain was 0.09 J/m², or 8% of their mean surface energy. The records give the forms so found, but a film with no such start may have missed as much."], "members": [{"member": "1 × (H2O taken up) on each face", "note": "ZrO2's free Pbcn crystal isn't quite a minimum in r²SCAN+rVV10. It was cut through a plane of cations, which left at least one face grooved or stepped, with its outer plane only partly filled. Its layers here are equal groups of cations in order of their heights as cut, and one may span two planes. It lies on another cut of the crystal than the one that breaks the fewest bonds, on which it ended higher or left its phase. Like films may lie on either cut, and a difference between them can be mainly due to that. The bare film that its change counts from lies on another cut of the crystal, so that change includes rearranging the film from one cut to the other. The bare film that its change counts from is only metastable, 0.59 J/m² over one that has left the phase, in r²SCAN+rVV10.", "r²SCAN+rVV10": -2.486, "r²SCAN": -2.396, "PBEsol": -2.3, "LDA": -2.656, "one-shot HSE06": -2.465, "HSE06": -2.454}, {"member": "2 × (H2O taken up) on each face", "note": "ZrO2's free Pbcn crystal isn't quite a minimum in r²SCAN+rVV10. The bare film that its change counts from is only metastable, 0.59 J/m² over one that has left the phase, in r²SCAN+rVV10.", "r²SCAN+rVV10": -2.184, "r²SCAN": -2.009, "PBEsol": -1.862, "LDA": -2.315, "one-shot HSE06": -1.803, "HSE06": -1.8}], "agreement": {"margin": 0.03, "all methods": {"on_each_member's_sign": {"agree": 2, "disagree": 0}, "on_each_pair's_order": {"agree": 1, "disagree": 0}}, "r²SCAN against r²SCAN+rVV10": {"on_each_member's_sign": {"agree": 2, "disagree": 0}, "on_each_pair's_order": {"agree": 1, "disagree": 0}, "mean_difference": 0.133, "mean_absolute_difference_as_percent_of_the_mean_size": 5.7, "mean_absolute_difference_in_changes_between_members_as_percent_of_their_mean_size": 28.1}, "PBEsol against r²SCAN+rVV10": {"on_each_member's_sign": {"agree": 2, "disagree": 0}, "on_each_pair's_order": {"agree": 1, "disagree": 0}, "mean_difference": 0.254, "mean_absolute_difference_as_percent_of_the_mean_size": 10.9, "mean_absolute_difference_in_changes_between_members_as_percent_of_their_mean_size": 45.0}, "LDA against r²SCAN+rVV10": {"on_each_member's_sign": {"agree": 2, "disagree": 0}, "on_each_pair's_order": {"agree": 1, "disagree": 0}, "mean_difference": -0.15, "mean_absolute_difference_as_percent_of_the_mean_size": 6.4, "mean_absolute_difference_in_changes_between_members_as_percent_of_their_mean_size": 12.9}, "one-shot HSE06 against r²SCAN+rVV10": {"on_each_member's_sign": {"agree": 2, "disagree": 0}, "on_each_pair's_order": {"agree": 1, "disagree": 0}, "mean_difference": 0.201, "mean_absolute_difference_as_percent_of_the_mean_size": 8.6, "mean_absolute_difference_in_changes_between_members_as_percent_of_their_mean_size": 119.2}, "HSE06 against r²SCAN+rVV10": {"on_each_member's_sign": {"agree": 2, "disagree": 0}, "on_each_pair's_order": {"agree": 1, "disagree": 0}, "mean_difference": 0.208, "mean_absolute_difference_as_percent_of_the_mean_size": 8.9, "mean_absolute_difference_in_changes_between_members_as_percent_of_their_mean_size": 116.6}}}]}